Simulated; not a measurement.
{"property": "adsorption energy beyond DFT", "adsorbate": "H2O", "adsorbate_name": "water", "adsorbate_formula": "H2O", "surface": "bare Mo(110)", "series": ["Adsorption of the hydrides of C, N, O and F on bare Mo(110), changing the element", "Adsorption of the hydrides of group 16 on bare Mo(110), changing the element", "Adsorption of water and the alcohols, ROH, on bare Mo(110), changing the group R", "Adsorption of oxidants on bare Mo(110), changing the oxidant", "Adsorption of H2O on the close-packed faces of bare metals, changing the metal", "Adsorption of H2O on the metals, nitrides and oxides that meet in selective deposition, changing the surface"], "definition": "The energy of the slab with one adsorbate, less those of the relaxed clean slab and the free adsorbate, so that a negative one means binding. It has no zero-point, thermal or spin–orbit term.", "slab": "The slab was cut from the bulk crystal, with 4 atomic layers. The lowest 2 are held at the bulk's places. Its cell has 64 Mo, and one adsorbate on one side, which is 0.89 per nm².", "structures": "A value beyond DFT is from single points on r²SCAN+rVV10's lattice and structures, and not at its own minimum. The structure with the adsorbate is the lowest found in which it stays whole, from poses that learned potentials proposed. Its O is bonded to 1 Mo of the surface.", "methods": {"RPA": "Exact exchange and the RPA's correlation on PBEsol's orbitals, with PAW, cutoffs of 570 eV for the orbitals and 200 eV for the response, and the DFT code's own corrections for that cutoff and for the mesh. It takes the whole slab, without spin, in a cell 22 Å high, with a shifted 2×2 mesh, and the free adsorbate in a box. The slab has Fermi–Dirac smearing of 0.1 eV.", "the functionals": "Plane-wave PAW DFT, with a dipole correction and Gaussian smearing of 0.2 eV, extrapolated to none. r²SCAN+rVV10 relaxed the slabs at a cutoff of 570 eV with a Γ-centred 3×3 mesh. rev-vdW-DF2, vdW-DF2 and RPBE each relaxed the lowest structure and its references again, with no search of its own (so a looser form may be lower in it) and with the slab scaled to its own lattice, at 510 eV (570 for vdW-DF2). The free adsorbate is in a box, at Γ with 0.01 eV of smearing. The DFT code's cutoffs are the middle of a smooth edge, and its single points have its search for lower electronic states. The slab's runs have no spin."}, "known_errors": {"beyond DFT": "This sort of face and adsorbate is unchecked against measurements. Against 16 measured energies of NH₃ and small organic molecules on Cu, Ag, Au and Pt, RPA erred by 0.12 eV (18%) on average, and missed our marks for changes between like cases; r²SCAN+rVV10 erred by 0.22 eV (31%) in the same cases. In tests of convergence alone, a finer mesh or a higher response cutoff moved the RPA by 0.01 eV (1%) on average.", "the functionals": "Against 16 measured energies of NH₃ and small organic molecules on Cu, Ag, Au and Pt, r²SCAN+rVV10 failed our check. It missed them by 0.22 eV on average (31% of their mean), always binding too strongly, and changes between like cases by 0.22 eV (42%). The other methods' errors in the energies were 11% in rev-vdW-DF2, 34% in vdW-DF2 and 55% in RPBE (4 cases). Against the RPA on its own structures, on Cu, Ru, Mo and TiN, r²SCAN+rVV10 bound molecules more strongly by 0.42 eV on average (44%, in 38 cases), and atoms and radicals by 0.45 eV (12%, in 17). rev-vdW-DF2 did so by 21% and 13%. In 70 random cases, two searches that were at least as thorough as this one differed by over 0.05 eV in five (by up to 1.2 eV, or about 50%), and in a sixth only one of them found a minimum with the molecule whole. So a lower structure is missed in a few per cent or more. In 25 cases, 1.3 to 2 times the area moved the energy by 0.02 eV on average (1%), and 0.19 at most. On ten metallic faces two more held layers moved CO's and O's energies by 0.06 eV on average (2%), and by 0.13 at most."}, "notes": ["In r²SCAN+rVV10 the search also met a lower product of a reaction, so the whole adsorbate is at best metastable."], "adsorption_energy_eV": {"RPA": -0.55, "r²SCAN+rVV10": -0.8, "rev-vdW-DF2": -0.68, "vdW-DF2": -0.52, "RPBE": -0.31}, "agreement": "All the methods agree on the sign.", "structure": {"about": "In Å, from the slab's nearest atom, with z along the outward normal.", "cell_ang": [[10.891, 0.0, 0.0], [-3.63, 10.268, 0.0], [0.0, 0.0, 24.0]], "adsorbate": ["O 0.03 -0.03 2.29", "H 0.07 0.89 2.60", "H -0.81 -0.40 2.60"], "nearest_atoms_of_the_slab": ["Mo 0.00 0.00 0.00", "Mo -0.91 2.58 -0.12", "Mo -2.74 0.00 -0.12", "Mo 0.90 -2.58 -0.11", "Mo 2.73 0.01 -0.11", "Mo -1.83 -2.58 -0.10", "Mo 1.82 2.59 -0.10", "Mo -0.91 -1.28 -2.23", "Mo 0.91 1.28 -2.23", "Mo -3.63 2.57 -0.10"]}, "run_times": ["the RPA on PBEsol's orbitals, in the DFT code (67 atoms): 203 s on one H100.", "the RPA on PBEsol's orbitals, in the DFT code (64 atoms): 167 s on one H200.", "the RPA on PBEsol's orbitals, for the free adsorbate, in the DFT code (3 atoms): 14 s on one H200."]}